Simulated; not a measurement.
{"formula": "Sn2PSe", "space_group": "R-3m", "property": "Bader charges", "method": {"name": "r²SCAN, with Bader's analysis of the density", "program": "our DFT code", "known_error": "In our tests on over 100 crystals, our DFT code's and VASP's mean charges of an element differed by 0.01 e in the median, and by about 0.3 e at most, in perchlorates, where our DFT code's match a calculation with all the electrons."}, "notes": ["A Bader charge is not an oxidation state: in a salt it's usually smaller, and in an alloy it also counts how the atoms share the space.", "Our own script averages the atoms' charges, and gives any maximum of the density on a bond between two like atoms of a non-metal or metalloid to those atoms.", "Electrons between the atoms, as in an electride, count as an atom's unless the density has a maximum there.", "The values leave out spin–orbit coupling."], "values": {"mean_charges_e": {"Sn": 0.91, "P": -0.98, "Se": -0.84}, "mean_basin_volumes_Å3": {"Sn": 21.5, "P": 24.6, "Se": 28.3}}, "structure": {"cell": {"a": 4.049, "c": 20.236}, "sites": [["Sn", "6c", 0, 0, 0.2573], ["P", "3a", 0, 0, 0], ["Se", "3b", 0, 0, 0.5]], "relaxed_in": "r²SCAN", "starting_structure": "a calculated one from the Alexandria database"}, "ground_state": {"method": "r²SCAN", "program": "our DFT code", "energy_above_hull_meV_per_atom": 87, "magnetic_order": "none"}, "run_times": {"this_property": ["Our DFT code, r²SCAN single point with Bader charges (4 atoms, 2,704 k-points): 24 s on 4 vCPUs (AMD EPYC)."]}}